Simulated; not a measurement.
{"material": "amorphous SiO₂/largely crystalline HfO₂ with an oxide layer of 75% Mg and 25% Ca", "family": "dipole layers between amorphous silica and largely crystalline hafnia", "design": {"dopant": "Mg", "codopant": "Ca", "share": 25}, "added_cations_1e14_per_cm2": {"Ca": 1.81, "Mg": 5.44}, "method": "Learned potentials made this structure. NEP89 quenched the two films, and PET-MAD relaxed them, and then, with every mass set to 25 u, melted the middle of the stack at 5000 K, held it at 3200 K for 4.5 ps, cooled it to 1400 K in 9 ps and then to 100 K, and relaxed it. r²SCAN at 500 eV (PAW, Γ point, dipole correction) then relaxed it for up to 12 steps, towards 0.12 eV/Å. Atoms tagged 0 stayed where the potentials put them, and those tagged 2 moved as one body. The undoped stacks' and crystalline oxides' values were calculated beforehand in the DFT code, with the same PAW files. A threshold shift is the vacuum step of a blank, which is the same stack with a layer of HfO₂, less this stack's.", "check_against_measurements": "This method missed its check: for six elements, differences between mean shifts were 0.32 V off, where 0.25 was allowed and predicting no change gives 0.44. That supports a large change's direction, and not its size. The other quantities are unchecked. No measured shift was compared for Ca.", "limits": "There is no silicon channel, gate metal or fixed charge, and the layer was put at the interface by hand. The potentials have no explicit long-range electrostatics. PET-MAD's energies favour large dipoles more than r²SCAN's do, so it probably exaggerates differences between layers. The slab's free faces can set its gap. The melt's height is fixed by an assumed volume for each oxide, which the added thickness mostly repeats.", "note": "This is one small glass. Its step scatters from glass to glass by 0.6 to 1.2 V, depending on the layer, so only the mean of many is a prediction. A state's shares are as the DFT code divides it among the atoms, and another division would give other shares.", "zero_of_the_shifts": "The blank only adds HfO₂ to HfO₂, which should shift nothing, yet its vacuum step lies 0.26 ± 0.05 V from that of the stack with no layer, for an unknown cause. So the zero of these shifts is unsure by about that much, and those from the blank were mostly more negative than the measured ones.", "threshold_shift_of_all_cells_V": {"mean": -0.391, "standard_error": 0.074, "cells": 128, "mean_from_the_stack_with_no_layer": -0.126}, "r2SCAN": {"vacuum_step_hafnia_less_silica_eV": -1.043, "slab_gap_eV": 4.1, "highest_filled_state_shares": {"O": 0.94, "Si": 0.0, "Hf": 0.04, "Mg": 0.01, "Ca": 0.01}, "lowest_empty_state_shares": {"O": 0.41, "Si": 0.0, "Hf": 0.59, "Mg": 0.0, "Ca": 0.0}, "threshold_shift_V": -0.353, "largest_force_left_eV_per_angstrom": 0.058, "dopants": {"Ca": {"effective_coordination_number": 4.97, "oxygen_bond_angstrom": 2.349, "share_of_its_oxygens_on_Si": 0.73, "share_of_its_oxygens_on_Hf": 0.55}, "Mg": {"effective_coordination_number": 3.94, "oxygen_bond_angstrom": 2.025, "share_of_its_oxygens_on_Si": 0.53, "share_of_its_oxygens_on_Hf": 0.68}}, "Si_O_Si_bridges": 40, "oxygens_on_one_Si": 16, "O_O_bonds": 0}, "structure_from_the_learned_potentials": {"cell_angstrom": [10.5, 10.5, 28.0], "elements": "O O Si O Si O O O O O Si Si O O O O O O O Si O O Si O O O O O Si O O O O Si O Si O Si O O Si O O O Si O O O Si O Si Si Si Si Si O O O O O O O O O Si Si Si Si O Si O Si O O O Hf O O O O O O O Hf Hf O O O O O Hf Hf O O O O O O Hf Hf O O Hf O Hf O O Hf Hf O Hf Hf O O Hf O Hf O O Hf O O O O O O Hf O Hf O O Hf O O O Hf O Hf Hf O O Hf Hf O Mg O Ca O O Mg O Ca O Mg Mg O O Mg O Mg", "tags": "1110110010000111110001001100101010111010100110110100000000110000011111112122121211122221112122111121111112211221122212222121222211221112112221121111111111111111", "positions_angstrom": [[1.384, 5.202, 14.014], [10.228, 4.725, 9.429], [1.341, 0.718, 9.266], [2.556, 7.418, 8.619], [7.811, 2.24, 12.2], [4.994, 9.76, 14.822], [2.048, 0.667, 7.792], [3.734, 3.728, 5.858], [1.299, 9.618, 9.732], [0.396, 8.59, 7.574], [4.088, 7.032, 8.269], [5.14, 9.681, 6.74], [4.251, 5.845, 7.181], [8.904, 2.488, 13.422], [7.564, 8.202, 12.418], [8.478, 6.82, 10.145], [0.492, 7.224, 10.021], [10.098, 5.668, 11.906], [7.866, 5.01, 7.469], [4.957, 4.532, 6.543], [5.914, 10.472, 7.941], [8.111, 0.038, 9.352], [1.022, 4.642, 8.432], [4.654, 8.32, 7.479], [2.643, 8.555, 14.27], [6.512, 8.655, 10.127], [7.579, 8.41, 7.77], [7.849, 2.363, 8.209], [6.245, 4.557, 11.123], [9.134, 9.117, 5.698], [6.904, 3.628, 12.254], [1.551, 3.405, 7.52], [7.115, 4.33, 9.797], [1.189, 8.236, 8.922], [2.47, 3.155, 12.791], [9.894, 6.038, 10.376], [6.363, 6.138, 11.501], [7.139, 3.821, 8.289], [2.917, 5.665, 11.895], [9.204, 5.132, 5.326], [2.72, 4.629, 13.264], [6.347, 9.361, 5.664], [3.873, 10.435, 6.066], [2.341, 4.86, 9.419], [7.255, 7.415, 11.024], [7.524, 7.031, 5.583], [4.686, 4.145, 10.832], [10.323, 1.314, 8.966], [2.306, 0.413, 6.208], [2.124, 1.473, 10.392], [7.704, 5.474, 5.921], [7.001, 9.549, 8.764], [0.225, 5.644, 5.714], [2.143, 3.384, 5.978], [7.676, 8.526, 6.144], [5.615, 3.677, 7.76], [6.231, 4.824, 5.514], [2.024, 1.841, 5.475], [4.479, 6.421, 9.717], [8.666, 2.219, 10.79], [0.423, 7.21, 5.258], [0.58, 5.734, 7.308], [1.295, 9.807, 5.543], [1.266, 4.502, 5.149], [0.193, 8.676, 5.983], [3.547, 5.242, 10.433], [4.123, 4.533, 15.751], [8.766, 1.53, 9.33], [5.661, 4.562, 16.41], [6.109, 10.493, 15.811], [9.027, 5.423, 14.498], [3.599, 9.832, 13.887], [9.192, 6.917, 21.016], [9.04, 1.158, 17.208], [7.443, 9.67, 22.79], [5.695, 8.381, 22.41], [0.268, 2.828, 15.455], [2.197, 4.397, 20.826], [4.058, 0.44, 19.171], [3.946, 1.987, 22.848], [3.283, 3.162, 15.868], [2.848, 0.774, 14.05], [2.058, 1.71, 17.803], [9.199, 3.138, 22.414], [0.444, 0.553, 21.315], [5.7, 4.389, 20.829], [0.448, 1.987, 22.843], [6.985, 3.198, 18.528], [4.432, 3.154, 18.639], [7.246, 0.323, 19.197], [9.193, 8.382, 22.408], [2.276, 6.46, 18.111], [3.94, 9.671, 22.784], [7.444, 7.23, 22.836], [0.899, 6.835, 16.551], [3.005, 8.283, 18.268], [0.466, 0.505, 19.308], [10.425, 8.185, 13.811], [7.444, 5.798, 21.31], [9.261, 10.271, 18.574], [8.201, 8.385, 18.623], [7.445, 5.67, 19.272], [5.761, 1.627, 18.448], [5.633, 1.37, 16.506], [2.209, 10.128, 18.447], [3.942, 7.232, 22.836], [3.944, 4.427, 22.782], [9.212, 1.366, 15.239], [0.76, 8.76, 15.562], [0.44, 9.673, 22.78], [3.943, 5.8, 21.31], [9.6, 7.08, 17.771], [9.09, 5.194, 17.172], [7.448, 1.985, 22.851], [3.945, 0.553, 21.322], [0.446, 4.428, 22.777], [6.258, 8.627, 18.856], [5.698, 9.64, 20.831], [2.195, 6.92, 21.012], [5.699, 3.136, 22.416], [2.197, 1.668, 21.028], [0.206, 9.052, 17.758], [5.694, 6.914, 21.02], [5.642, 6.981, 18.06], [2.192, 9.643, 20.826], [9.197, 4.392, 20.826], [2.197, 3.139, 22.412], [5.698, 1.664, 21.034], [1.948, 1.645, 15.719], [1.513, 4.425, 17.799], [9.195, 1.668, 21.03], [7.446, 0.55, 21.323], [0.451, 6.404, 19.157], [2.238, 10.149, 16.428], [3.457, 5.825, 16.504], [2.193, 8.384, 22.405], [6.034, 9.437, 17.082], [5.689, 4.927, 18.572], [0.444, 5.802, 21.304], [7.449, 4.426, 22.784], [9.188, 9.643, 20.829], [2.5, 3.272, 18.929], [8.559, 7.341, 14.193], [0.445, 7.232, 22.832], [0.431, 4.842, 15.997], [0.21, 0.199, 15.024], [1.364, 7.254, 12.528], [9.205, 8.064, 15.981], [3.768, 5.508, 19.236], [10.114, 4.276, 13.32], [6.844, 6.943, 15.106], [4.901, 7.58, 15.955], [7.515, 0.171, 15.065], [8.655, 4.167, 18.841], [6.156, 9.775, 12.2], [6.896, 0.968, 12.29], [4.174, 9.899, 12.374], [2.937, 1.452, 12.096], [4.097, 4.914, 14.148], [7.496, 5.22, 15.78]]}, "structure_after_r2SCAN": {"cell_angstrom": [10.5, 10.5, 28.0], "elements": "O O Si O Si O O O O O Si Si O O O O O O O Si O O Si O O O O O Si O O O O Si O Si O Si O O Si O O O Si O O O Si O Si Si Si Si Si O O O O O O O O O Si Si Si Si O Si O Si O O O Hf O O O O O O O Hf Hf O O O O O Hf Hf O O O O O O Hf Hf O O Hf O Hf O O Hf Hf O Hf Hf O O Hf O Hf O O Hf O O O O O O Hf O Hf O O Hf O O O Hf O Hf Hf O O Hf Hf O Mg O Ca O O Mg O Ca O Mg Mg O O Mg O Mg", "tags": "1110110010000111110001001100101010111010100110110100000000110000011111112122121211122221112122111121111112211221122212222121222211221112112221121111111111111111", "positions_angstrom": [[1.383, 5.333, 13.921], [10.217, 4.723, 9.413], [1.323, 0.717, 9.25], [2.556, 7.418, 8.619], [7.765, 2.294, 12.144], [5.03, 9.902, 14.567], [2.048, 0.667, 7.792], [3.734, 3.728, 5.858], [1.301, 9.62, 9.735], [0.396, 8.59, 7.574], [4.088, 7.032, 8.269], [5.14, 9.681, 6.74], [4.251, 5.845, 7.181], [8.864, 2.583, 13.338], [7.551, 8.287, 12.328], [8.443, 6.84, 10.09], [0.463, 7.228, 9.987], [10.055, 5.716, 11.863], [7.866, 5.01, 7.469], [4.957, 4.532, 6.543], [5.914, 10.472, 7.941], [8.1, 0.032, 9.374], [1.022, 4.642, 8.432], [4.654, 8.32, 7.479], [2.647, 8.685, 14.126], [6.459, 8.655, 10.081], [7.579, 8.41, 7.77], [7.849, 2.363, 8.209], [6.218, 4.601, 11.104], [9.134, 9.117, 5.698], [6.855, 3.671, 12.236], [1.551, 3.405, 7.52], [7.098, 4.36, 9.787], [1.189, 8.236, 8.922], [2.463, 3.277, 12.686], [9.857, 6.05, 10.331], [6.352, 6.178, 11.493], [7.139, 3.821, 8.289], [2.9, 5.774, 11.814], [9.204, 5.132, 5.326], [2.704, 4.748, 13.174], [6.347, 9.361, 5.664], [3.873, 10.435, 6.066], [2.344, 4.871, 9.395], [7.231, 7.446, 10.975], [7.524, 7.031, 5.583], [4.664, 4.171, 10.812], [10.301, 1.288, 8.938], [2.306, 0.413, 6.208], [2.09, 1.532, 10.337], [7.704, 5.474, 5.921], [7.001, 9.549, 8.764], [0.225, 5.644, 5.714], [2.143, 3.384, 5.978], [7.676, 8.526, 6.144], [5.615, 3.677, 7.76], [6.231, 4.824, 5.514], [2.024, 1.841, 5.475], [4.502, 6.432, 9.702], [8.644, 2.252, 10.755], [0.423, 7.21, 5.258], [0.58, 5.734, 7.308], [1.295, 9.807, 5.543], [1.266, 4.502, 5.149], [0.193, 8.676, 5.983], [3.541, 5.273, 10.399], [4.1, 4.689, 15.605], [8.755, 1.523, 9.321], [5.636, 4.714, 16.248], [6.077, 10.659, 15.616], [9.032, 5.543, 14.39], [3.578, 9.962, 13.711], [9.14, 7.133, 20.814], [9.009, 1.4, 17.087], [7.39, 9.886, 22.587], [5.643, 8.597, 22.207], [0.242, 3.007, 15.257], [2.145, 4.613, 20.624], [4.012, 0.647, 18.972], [3.894, 2.203, 22.646], [3.244, 3.329, 15.707], [2.845, 0.9, 13.918], [2.014, 1.881, 17.608], [9.147, 3.354, 22.212], [0.392, 0.769, 21.113], [5.648, 4.605, 20.627], [0.396, 2.203, 22.64], [6.928, 3.385, 18.33], [4.377, 3.35, 18.434], [7.184, 0.531, 18.993], [9.141, 8.598, 22.206], [2.229, 6.652, 17.951], [3.888, 9.887, 22.581], [7.392, 7.445, 22.634], [0.873, 7.018, 16.401], [2.969, 8.472, 18.101], [0.409, 0.725, 19.114], [10.414, 8.324, 13.671], [7.392, 6.014, 21.107], [9.208, 10.461, 18.404], [8.119, 8.588, 18.432], [7.414, 5.87, 19.067], [5.705, 1.821, 18.222], [5.588, 1.554, 16.267], [2.151, 10.311, 18.267], [3.889, 7.447, 22.633], [3.892, 4.642, 22.579], [9.191, 1.519, 15.121], [0.736, 8.913, 15.417], [0.388, 9.888, 22.578], [3.891, 6.016, 21.107], [9.52, 7.257, 17.626], [9.057, 5.371, 17.016], [7.396, 2.201, 22.648], [3.893, 0.769, 21.119], [0.394, 4.644, 22.575], [6.172, 8.827, 18.663], [5.646, 9.856, 20.629], [2.143, 7.135, 20.809], [5.647, 3.351, 22.214], [2.145, 1.883, 20.825], [0.152, 9.235, 17.606], [5.642, 7.129, 20.817], [5.601, 7.171, 17.865], [2.14, 9.859, 20.623], [9.144, 4.608, 20.624], [2.145, 3.355, 22.21], [5.645, 1.88, 20.832], [1.912, 1.803, 15.545], [1.458, 4.598, 17.642], [9.143, 1.884, 20.828], [7.394, 0.766, 21.12], [0.402, 6.589, 18.983], [2.214, 10.301, 16.26], [3.436, 5.978, 16.36], [2.141, 8.599, 22.203], [5.935, 9.626, 16.89], [5.639, 5.128, 18.389], [0.391, 6.018, 21.102], [7.397, 4.642, 22.582], [9.136, 9.858, 20.627], [2.451, 3.436, 18.747], [8.56, 7.448, 14.068], [0.393, 7.448, 22.629], [0.4, 5.025, 15.86], [0.18, 0.355, 14.899], [1.339, 7.356, 12.418], [9.181, 8.223, 15.834], [3.731, 5.715, 19.054], [10.119, 4.326, 13.273], [6.834, 7.072, 14.954], [4.872, 7.726, 15.755], [7.526, 0.297, 14.952], [8.601, 4.333, 18.658], [6.102, 9.835, 12.13], [6.844, 1.028, 12.228], [4.109, 10.041, 12.184], [2.975, 1.574, 11.988], [4.097, 5.068, 14.007], [7.472, 5.337, 15.628]]}, "run_times": ["melt and quench of 2 cells with the learned potential PET-MAD, 64 runs (160 atoms): 2,763 to 6,867 s each on 4 vCPUs (AMD EPYC).", "r²SCAN relaxation, 128 runs (160 atoms): 96 to 1,149 s each on 16 vCPUs (AMD EPYC, Intel Xeon).", "HSE06 single point, 4 runs (160 atoms): 396 to 776 s each on 16 vCPUs (AMD EPYC, Intel Xeon)."]}